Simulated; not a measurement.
{"title": "HBr splitting its H–Br bond, from starts over InBr and As, on bare InAs(110) (after 1 HBr)", "sort": "a cation's further halogenation", "process": "chemical etching, by neutral molecules or atoms in a vacuum, with no ions, light or solvent", "equation": "*InBr + HBr(g) → *InBr–Br + H (on 1 As), where Br63 is shared with In50", "notation": "A star marks an atom that is bound to the rest of the solid, a dot a dangling bond, and (g) one molecule or atom in the gas. A cation is written with every halogen that touches it, shared ones included, and without its other anions, so that isn't its valence.", "surface": "bare InAs(110). The surface had already been through *In + *As + HBr(g) → *In–Br + *As–H. Each earlier step gave the lowest such product that a search found, whatever its barrier.", "molecules": ["HBr, hydrogen bromide"], "series": [{"series": "A molecule parts over two of the surface's atoms (the etchant: HBr; the proton's relay: none; the earlier steps: 1 × HBr on one cation; the atoms to which its halves are drawn: a cation and As)", "what_changes": "the surface and its site", "here": "bare InAs(110); In and As"}, {"series": "A molecule parts over two of the surface's atoms (the etchant: HBr; the proton's relay: none; the surface: bare InAs(110); the atoms to which its halves are drawn: In and As; the earlier steps' gas: HBr)", "what_changes": "the number of earlier steps on that atom", "here": "1"}, {"series": "A molecule parts over two of the surface's atoms (the etchant: HX; the proton's relay: none; the surface: bare InAs(110); the earlier steps: 1 × HX on one In; the atoms to which its halves are drawn: In and As)", "what_changes": "the halogen X", "here": "Br"}], "method": {"slab": "The slab was cut from the bulk crystal, with 5 atomic layers and a bare, relaxed back. The lowest 2 are held. For this record DFT relaxed all but the 24 held atoms of the slab's 62 (In₃₀As₃₀HBr), in a periodic cell of 12.90 by 12.16 Å at 90° (1.57 nm²) that is 25 Å high. The cell's sides and the held atoms' places were set beforehand, with our DFT code, another plane-wave PAW code.", "dft": "Plane-wave PAW DFT in VASP 6.6.1, with a cutoff of 500 eV, a 2×2 mesh of k-points shifted from Γ by 0.5 and 0.5 of a step, Gaussian smearing of 0.01 eV and a dipole correction. Each gas is one molecule in a box, at the same cutoff. The PAW datasets are VASP's As_GW, As_d, Br_GW, H_GW and In_d, whose projectors are applied in real space on slabs. Of an element's two, the one with the d shell as valence is for its atoms in the bonds that the search named, those that leave, those bound to N, O or F before the step, and a gas's. Structures were converged on r²SCAN+rVV10's own forces, to 0.03 eV/Å unless a doubt says otherwise, by our optimiser, in which a learned potential only chooses the next point. Each energy is then a single point from a fresh start, with its total moment held at a whole number. Where a closed shell on a slab had orbitals that polarise easily, or a narrow gap, a start with opposed moments was tried too, and a triplet if that won, if the gap was narrow or, in r²SCAN+rVV10, if one atom had filled and empty levels close together. A molecule with a small gap was tried at other total moments. Other methods began from r²SCAN+rVV10's moments, and on a slab kept an open shell's total. The lowest state is given, and that search can miss a lower one. The values in HSE06-D3(BJ), rev-vdW-DF2 and RPBE are such single points on r²SCAN+rVV10's structures, and not those methods' own minima or saddles. RPBE has no dispersion term, so can put a state that dispersion binds, as it does a large adsorbed molecule, far too high. Short launches in RPBE start each run, seed its spins, and print the charges of r²SCAN+rVV10's orbitals, which they then hold still. Their energies and forces, of which VASP can warn, aren't used. HSE06's exact exchange is on VASP's coarser grid (PRECFOCK = Fast), which by an estimate puts about 1% of such cases off by 0.02 to 0.05 eV, or over 10% of a small value.", "search": "Paths were searched with the potential PET-MAD (PET-MAD-S 1.6, learned from r²SCAN without spin), with D3(BJ) added. From 4 choices of reacting atoms it relaxed 98 poses with the bonds half made, tried to climb from 6 of them to saddles, and drove the bonds from 10 other starts, and found 8 paths, repeats included. The choices were of these sorts: over two bonded atoms; over two atoms that aren't bonded. 4 of the lowest paths were then tried in DFT. The record gives one that runs downhill from the gas if there is one, and otherwise the lowest, preferring those without side reactions. Each saddle has a negative curvature in DFT, and was followed down on both sides. A lower path, or another reaction altogether, may exist. Any barrier between the gas and the path's start wasn't searched for in DFT. Beside those counts, a second search from 27 new starts, with another learned potential, offered DFT two further paths.", "zero_point_terms": "They are harmonic, from the vibrations of 10 atoms at and around the reacting bonds, with all the others held. DFT's are from central differences of 0.03 Å, which soften the turning of an X–H, so that a free H₂'s or HF's reads up to about 200i cm⁻¹. "}, "known_errors": ["This sort of step hasn't been checked against measurements. Where 17 saddles from the same search were set against experiments, mostly for small molecules on silicon and metals, r²SCAN+rVV10's energy from the gas was off by 0.38 eV on average (70% of their mean size), and too low in 16. These checks, and any counts of repeated searches, are from calculations in our DFT code, another code. The quickest 26 of 28 steps that were searched afresh in both codes had the same sort of outcome, though in one a search found only a part of the path. Their r²SCAN+rVV10 barriers and other energies differed by a mean 0.018 eV (under 2%), and by at most 0.05 eV but for two reaction energies (0.13 and 0.28 eV), whose searches probably found different products. The other 2 weren't compared.", "In a random 44 steps with a whole barrier, a harder search from another seed moved that by a mean 0.04 eV (3%), and lowered no highest saddle by over 0.05 eV, but in two it found only a barrier 0.3 or 0.5 eV (5 or 48%) higher. Of eight with a partial or stray path, it lowered one by 1.05 eV (75% of those barriers' mean). Of 11 with no barrier, it gave a saddle in one. ", "Energies are electronic ones, extrapolated to no smearing, with no zero-point, thermal or entropy terms and no spin–orbit coupling. They hold for this slab and coverage, and the slab's size wasn't varied for this case.", "A surface that earlier steps prepared may not be in its lowest form. "], "doubts": ["Some of these results are doubtful; see the notes after them."], "reacting_bonds": {"mechanism_searched": "The molecule's Br goes to In. Its H is drawn towards As, but may end elsewhere.", "site_and_mechanism": "over two bonded atoms", "bonds_to_form": ["In49–Br63"], "bonds_to_break": ["Br63–H64"], "pairs_that_the_search_drew_together": ["As59–H64"], "bonds_free_to_break_or_stay": ["In49–As59"]}, "outcome": "One saddle was found on the path. On its path the gas has already split at other atoms by the path's start, at -1.33 eV in r²SCAN+rVV10, and the way on to the named cation is uphill.", "values": [{"quantity": "barrier, for a later part of the step", "definition": "The energy of the saddle less that of the path's start.", "eV": {"r²SCAN+rVV10": 0.67, "HSE06-D3(BJ)": 0.8, "rev-vdW-DF2": 0.56, "RPBE": 0.5}, "agreement": "The slab's 3 methods with dispersion span 0.24 eV, or 36% of r²SCAN+rVV10's value.", "zero_point_term_to_add_eV": {"r²SCAN+rVV10": 0.0}}, {"quantity": "saddle's energy from the gas, for a later part of the step", "definition": "The energy of the saddle less that of the reactants apart. It's negative where the saddle lies below the gas's level.", "eV": {"r²SCAN+rVV10": -0.66, "HSE06-D3(BJ)": -0.63, "rev-vdW-DF2": -0.61, "RPBE": -0.25}, "agreement": "The slab's 3 methods with dispersion agree on the sign, and span 0.05 eV, or 8% of r²SCAN+rVV10's value. RPBE, without dispersion, has the same sign as r²SCAN+rVV10.", "zero_point_term_to_add_eV": {"r²SCAN+rVV10": 0.05}}, {"quantity": "reverse barrier, for a part of the step", "definition": "The energy of the saddle less that of the path's end.", "eV": {"r²SCAN+rVV10": 0.03, "HSE06-D3(BJ)": -0.03, "rev-vdW-DF2": 0.04, "RPBE": 0.13}, "agreement": "The slab's 3 methods with dispersion lie on both sides of zero, and span 0.07 eV.", "zero_point_term_to_add_eV": {"r²SCAN+rVV10": -0.01}}, {"quantity": "adsorption energy", "definition": "The energy of the adsorbed complex less that of the reactants apart. It's negative where the gas binds, before it reacts. Only places near the reacting sites were searched.", "eV": {"r²SCAN+rVV10": -0.81, "HSE06-D3(BJ)": -0.83, "rev-vdW-DF2": -0.75, "RPBE": -0.24}, "agreement": "The slab's 3 methods with dispersion agree on the sign, and span 0.08 eV, or 10% of r²SCAN+rVV10's value. RPBE, without dispersion, has the same sign as r²SCAN+rVV10.", "zero_point_term_to_add_eV": {"r²SCAN+rVV10": 0.01}}, {"quantity": "reaction energy", "definition": "The energy of the path's end less that of the reactants apart. It's negative where the step releases energy. The product is the minimum in which this path ends, and may not be the lowest.", "eV": {"r²SCAN+rVV10": -0.7, "HSE06-D3(BJ)": -0.61, "rev-vdW-DF2": -0.65, "RPBE": -0.38}, "agreement": "The slab's 3 methods with dispersion agree on the sign, and span 0.09 eV, or 13% of r²SCAN+rVV10's value. RPBE, without dispersion, has the same sign as r²SCAN+rVV10.", "zero_point_term_to_add_eV": {"r²SCAN+rVV10": 0.06}}], "notes": ["No rate is given, since the barrier or the vibrations that were calculated don't support one."], "states": {"about": "All of these are r²SCAN+rVV10's, unless a key names another method. An atom's number is its place in the cell, and a bonded neighbour is any atom within about 1.3 times the sum of the covalent radii, which at a saddle can be a mere contact. Energies count from the surface before the step, with any arriving gas far away. An imaginary wavenumber is from DFT's curvature along a direction that the optimiser's model gave, so its size is roughly a lower limit. Stiff vibrations are the harmonic ones above 1300 cm⁻¹, of the atoms around the reacting bonds alone. A slab's gap and edges are those of the whole thin slab at its k-points, surface states and underside included, so they aren't the material's own. Those points omit Γ, so they can overstate even the slab's gap, and serve only to compare states. Where a molecule has no bound empty level, its LUMO is a state of its box. The dipole is the whole cell's, and is positive where its positive end is on top. Bader's charges are from VASP's smooth valence density, in basins that critic2 found, and in tests lay up to 0.23 e from those of our DFT code (about 6% of Si's, and 10% of H's). ", "in_order": [{"state": "the surface before the step", "is": "a minimum", "lengths_Å": {"In49–As59": 2.61}, "stiff_vibrations_per_cm": [2207], "bonded_neighbours_Å": {"In49": "Br61 2.53, As59 2.61, As43 2.63, As55 2.72", "As59": "In53 2.59, In49 2.61, In38 2.64"}, "bader_charges_e": {"In49": 0.95, "As59": -0.63}, "gap_eV": {"r²SCAN+rVV10": 1.71, "HSE06-D3(BJ)": 2.03}, "band_edges_from_the_vacuum_eV": {"r²SCAN+rVV10": {"highest_filled": -5.67, "lowest_empty": -3.96}, "HSE06-D3(BJ)": {"highest_filled": -5.83, "lowest_empty": -3.8}}, "dipole_e_Å": -0.25}, {"state": "the arriving gas", "is": "a molecule of HBr", "lengths_Å": {"Br63–H64": 1.42}, "stiff_vibrations_per_cm": [2650], "bonded_neighbours_Å": {"Br63": "H64 1.42", "H64": "Br63 1.42"}, "bader_charges_e": {"Br63": -0.13, "H64": 0.13}, "homo_lumo_gap_eV": {"r²SCAN+rVV10": 6.77, "HSE06-D3(BJ)": 7.31}}, {"state": "the adsorbed complex", "is": "a minimum off the path, the lowest that was found with the gas whole, which may lie at another site", "energy_eV": -0.81, "lengths_Å": {"Br63–H64": 1.59, "Br63–In53": 2.82, "H64–Br61": 1.87}, "stiff_vibrations_per_cm": [2210], "bonded_neighbours_Å": {"In53": "As59 2.62, As47 2.64, As57 2.64, Br63 2.82", "Br61": "H64 1.87, In49 2.66", "Br63": "H64 1.59, In53 2.82", "H64": "Br63 1.59, Br61 1.87"}, "bader_charges_e": {"In53": 0.82, "Br61": -0.5, "Br63": -0.37, "H64": 0.28, "sum over the atoms from the gas": -0.09}, "gap_eV": {"r²SCAN+rVV10": 1.72, "HSE06-D3(BJ)": 2.04}, "dipole_e_Å": -0.11, "other_bonds_since_the_reactants": "In53–Br63 and Br61–H64 formed"}, {"state": "the path's start", "is": "a minimum", "energy_eV": -1.33, "lengths_Å": {"In49–Br63": 4.81, "Br63–H64": 3.14, "As59–H64": 1.51, "In49–As59": 2.65}, "stiff_vibrations_per_cm": [2207, 2237], "bonded_neighbours_Å": {"In49": "Br61 2.50, As43 2.61, As59 2.65, As55 2.65", "As59": "H64 1.51, In53 2.62, In49 2.65, In38 2.67", "Br63": "In50 2.58", "H64": "As59 1.51"}, "bader_charges_e": {"In49": 1.01, "As59": -0.33, "Br63": -0.61, "H64": -0.17, "sum over the atoms from the gas": -0.78}, "gap_eV": {"r²SCAN+rVV10": 1.71, "HSE06-D3(BJ)": 2.04}, "dipole_e_Å": -0.46, "other_bonds_since_the_reactants": "In50–Br63 formed"}, {"state": "the saddle", "is": "a saddle", "energy_eV": -0.66, "lengths_Å": {"In49–Br63": 2.97, "Br63–H64": 3.23, "As59–H64": 1.51, "In49–As59": 2.59}, "angles_deg": {"H64–Br63–In49": 62, "As59–In49–Br63": 86}, "stiff_vibrations_per_cm": [2190, 2218], "bonded_neighbours_Å": {"In49": "Br61 2.48, Br63 2.97, As59 2.59, As55 2.60", "As59": "H64 1.51, In49 2.59, In53 2.63, In38 2.67", "Br63": "In50 2.76, In49 2.97", "H64": "As59 1.51"}, "bader_charges_e": {"In49": 1.11, "As59": -0.3, "Br63": -0.62, "H64": -0.2, "sum over the atoms from the gas": -0.82}, "gap_eV": {"r²SCAN+rVV10": 1.68, "HSE06-D3(BJ)": 1.99}, "dipole_e_Å": -0.35, "other_bonds_since_the_reactants": "In50–Br63 formed, and As43–In49 parted"}, {"state": "the path's end", "is": "a minimum", "energy_eV": -0.7, "lengths_Å": {"In49–Br63": 2.71, "Br63–H64": 3.45, "As59–H64": 1.52, "In49–As59": 2.62}, "stiff_vibrations_per_cm": [2174, 2200], "bonded_neighbours_Å": {"In49": "Br61 2.48, Br63 2.71, As59 2.62, As55 2.62", "As59": "H64 1.52, In49 2.62, In53 2.66, In38 2.68", "Br63": "In49 2.71, In50 2.82", "H64": "As59 1.52"}, "bader_charges_e": {"In49": 1.14, "As59": -0.31, "Br63": -0.58, "H64": -0.21, "sum over the atoms from the gas": -0.79}, "gap_eV": {"r²SCAN+rVV10": 1.6, "HSE06-D3(BJ)": 1.92}, "dipole_e_Å": -0.32, "other_bonds_since_the_reactants": "In50–Br63 formed, and As43–In49 parted"}]}, "structures": {"about": "Positions in Å of the reacting groups and the atoms that hold them, with the vacuum along +z. The minima and saddles are r²SCAN+rVV10's. The slab is periodic in its plane, so two bonded atoms may be printed a cell apart.", "the path's start": "In38 2.23 3.13 12.65; As43 4.30 -1.56 12.72; In49 4.31 -0.12 14.89; In50 4.31 6.29 14.88; In53 -0.18 0.28 14.39; As55 6.46 1.43 14.70; As59 2.16 1.43 14.70; Br61 4.32 -1.39 17.04; Br63 4.31 4.38 16.60; H64 2.05 2.30 15.92", "the saddle": "In38 2.17 3.12 12.51; As43 4.30 -1.27 13.10; In49 4.29 1.13 15.67; In50 4.30 6.16 14.75; In53 -0.25 0.19 14.34; As55 6.65 1.60 14.70; As59 1.94 1.61 14.69; Br61 4.29 -0.20 17.77; Br63 4.30 3.99 16.47; H64 1.47 2.64 15.69", "the path's end": "In38 2.18 3.09 12.54; As43 4.30 -1.27 13.08; In49 4.30 1.61 16.03; In50 4.31 6.25 14.69; In53 -0.21 0.22 14.37; As55 6.61 1.63 14.78; As59 2.00 1.64 14.78; Br61 4.30 0.40 18.19; Br63 4.32 4.24 16.67; H64 1.39 2.73 15.64"}, "notes_on_the_results": {"doubts": ["At the path's start Br63–H64 parted already. No saddle was located for that, and one may lie higher."]}, "run_times": ["search for the lowest product with the learned potential PET-MAD and D3(BJ), 2 runs (62 to 64 atoms): 133 to 139 s each on 16 vCPUs (AMD EPYC).", "r²SCAN+rVV10 relaxation in VASP, with the learned potential PET-MAD choosing the steps, 5 runs (60 to 64 atoms): 543 to 2,153 s each on 32 vCPUs (AMD EPYC).", "r²SCAN+rVV10 single point in VASP, after a rough start in RPBE, 8 runs (60 to 64 atoms): 1,247 to 2,535 s each on 32 vCPUs (AMD EPYC, Intel Xeon).", "r²SCAN+rVV10 relaxation of a molecule in VASP, with the learned potential PET-MAD choosing the steps (2 atoms): 61 s on 8 vCPUs (AMD EPYC).", "r²SCAN+rVV10 single point of a molecule in VASP, after a rough start in RPBE (2 atoms): 95 s on 8 vCPUs (AMD EPYC).", "relaxations with the learned potential PET-MAD and D3(BJ) (62 atoms): 50 s on 8 vCPUs (Intel Xeon).", "search for the step's paths with the learned potential PET-MAD and D3(BJ) (64 atoms): 772 s on 16 vCPUs (Intel Xeon).", "starts for a second search with the learned potential PET-MAD and D3(BJ) (64 atoms): 110 s on 8 vCPUs (Intel Xeon).", "searches for saddles and their ends with a learned potential, and not DFT (64 atoms): 44 s on one shared H100.", "single points on a second search's paths with the learned potential PET-MAD and D3(BJ) (64 atoms): 46 s on 4 vCPUs (AMD EPYC).", "r²SCAN+rVV10 search for saddles and their ends in VASP, with the learned potential PET-MAD choosing the steps, 3 runs (64 atoms): 5,776 to 23,738 s each on 32 vCPUs (AMD EPYC).", "rev-vdW-DF2 single point of a molecule in VASP, after a rough start in RPBE (2 atoms): 32 s on 8 vCPUs (AMD EPYC).", "RPBE single point of a molecule in VASP, after a rough start in RPBE (2 atoms): 15 s on 8 vCPUs (AMD EPYC).", "HSE06-D3(BJ) single point of a molecule in VASP, after a rough start in RPBE (2 atoms): 23 s on 8 vCPUs (AMD EPYC).", "rev-vdW-DF2 single point in VASP, after a rough start in RPBE, 5 runs (62 to 64 atoms): 644 to 1,626 s each on 32 vCPUs (AMD EPYC, Intel Xeon).", "RPBE single point in VASP, after a rough start in RPBE, 5 runs (62 to 64 atoms): 394 to 984 s each on 32 vCPUs (AMD EPYC, Intel Xeon).", "HSE06-D3(BJ) single point in VASP, after a rough start in RPBE, 5 runs (62 to 64 atoms): 12,519 to 29,816 s each on 32 vCPUs (AMD EPYC).", "r²SCAN+rVV10 force constants by finite differences in VASP, 5 runs (62 to 64 atoms): 10,195 to 14,763 s each on 32 vCPUs (AMD EPYC, Intel Xeon).", "r²SCAN+rVV10 force constants by finite differences in VASP (2 atoms): 238 s on 8 vCPUs (AMD EPYC)."]}